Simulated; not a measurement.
{"formula": "Y8Co", "space_group": "P-62m", "property": "electric field gradients and quadrupole couplings", "method": {"name": "r²SCAN", "program": "dft", "known_error": "In our tests on 74 crystals, none a known magnet or with a U, 83 quadrupole couplings lay typically 10% from the measured ones, but small ones can be far off, and in four salts with nearly degenerate d orbitals Fe's Mössbauer splittings were mostly 1.6 to 3 times too large."}, "notes": ["The gradients are those of the magnetic state, whose order, uneven filling of the orbitals or slight distortion can give a site a gradient or an asymmetry that the structure's symmetry forbids.", "The remaining notes are on the crystal's structure and ground state.", "r²SCAN puts the magnetic metals Cr, Fe and Co too low in energy beside many of their compounds, so one that has been made can seem unstable, most of all where that element is among its competing phases.", "r²SCAN can give a metal moments that are too large, or that the real one lacks, and can choose the wrong order."], "caution": "Some of these results are doubtful; see the notes after them.", "values": {"sites": null}, "structure": {"cell": {"a": 9.253, "c": 3.66}, "sites": [["Y", "2c", "1/3", "2/3", 0], ["Y", "3f", 0.2353, 0, 0], ["Y", "3g", 0.6124, 0, 0.5], ["Co", "1b", 0, 0, 0.5]], "relaxed_in": "r²SCAN", "starting_structure": "a calculated one from the Open Quantum Materials Database"}, "ground_state": {"method": "r²SCAN", "program": "dft", "energy_above_hull_meV_per_atom": 57, "magnetic_order": "antiferromagnetic"}, "notes_on_the_results": {"notes": ["The gradients are for atoms at rest. Vzz is the tensor's principal value of largest size, in 10²¹ V/m², and η its asymmetry. C_Q is the size of eQVzz/h, for ⁵⁹Co, which has spin 7/2 and Q = +420 mb (Stone, IAEA, INDC(NDS)-0833, 2021). A site's number counts its element's sites in the structure's order. None is given as a value, since a gradient at Co didn't settle.", "The gradient at Co didn't settle, since its Vzz of about +3.27 changes by 4.06 on a coarser mesh of k-points.", "Vzz at other sites: Y1 −1.07, Y2 −3.14, Y3 +5.09 to +5.26. Vzz at Y1 and Y2 is unsure, since it changes much with the k-points.", "At another element's site that isn't called unsure, a coarser mesh of k-points may change the gradient by up to a quarter, or by 0.04 × 10²¹ V/m² where it is small.", "The remaining notes are on the crystal's structure and ground state.", "In its magnetic order, a distortion strains the crystal by up to 0.3% and shifts atoms by up to 0.03 Å, which is averaged out in the structure that is given."]}, "run_times": {"this_property": ["r²SCAN single point with electric field gradients, 2 runs (18 atoms, spin-polarised): 17 min (160 k-points) and 19 min (360 k-points) on 16 vCPUs (AMD EPYC)."]}}